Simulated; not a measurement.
{"formula": "Li2ScNpS4", "space_group": "P2/m", "property": "band gap", "method": {"name": "HSE06, without phonons or spin–orbit coupling", "program": "dft", "known_error": "We have no test on such magnets, and in our tests on four magnetic dioxides of actinides HSE06 missed the measured gap by 0.3 eV on average."}, "notes": ["The least direct gap is taken within one spin.", "HSE06 with spin–orbit coupling isn't set up here for magnets.", "Spin–orbit coupling, which is left out, splits a partly filled f shell, and may change this gap markedly.", "Coordinates of k are in the reciprocal axes of the conventional cell.", "The remaining notes are on the crystal's structure and ground state.", "A partly filled 5f shell has several states in r²SCAN, and a calculation can end in one that is up to 0.1 eV per atom above the lowest, with another gap and another ranking of the magnetic orders.", "The ground state's moments on neptunium are the spins alone, without the orbital moments that spin–orbit coupling brings. The real moments on neptunium, and their order, may be quite different, or they may vanish.", "r²SCAN puts the filled 5f levels of neptunium too high and the empty ones too low, which can close a gap, and then makes its magnetic order unreliable.", "r²SCAN can give a metal moments that are too large, or that the real one lacks, and can choose the wrong order."], "caution": "The crystal's structure or ground state is in some doubt; see the notes after the results.", "values": {"band_gap_eV": 0.72, "gap_type": "indirect", "valence_top_at": "zone-boundary point k = (0.5, 0, 0)", "conduction_bottom_at": "zone-boundary point k = (0.5, 0.5, −0.5)", "least_direct_gap_eV": 0.85, "least_direct_gap_at": "Γ", "band_gap_with_spin_orbit_eV": null}, "structure": {"cell": {"a": 6.542, "b": 3.85, "c": 6.697, "beta": 110.02}, "sites": [["Li", "1a", 0, 0, 0], ["Li", "1f", 0, 0.5, 0.5], ["Sc", "1e", 0.5, 0.5, 0], ["Np", "1g", 0.5, 0, 0.5], ["S", "2m", 0.2569, 0, 0.7667], ["S", "2n", 0.2487, 0.5, 0.2305]], "relaxed_in": "r²SCAN", "starting_structure": "a calculated one from the Alexandria database"}, "ground_state": {"method": "r²SCAN", "program": "dft", "energy_above_hull_meV_per_atom": 42, "band_gap_eV": 0.0, "band_gap_with_spin_orbit_eV": 0.0, "magnetic_order": "ferromagnetic", "kind_of_order_is_decided_in_this_method": false}, "notes_on_the_results": {"notes": ["Both edges belong to the majority spin.", "The structure was relaxed as a metal's, since r²SCAN leaves it no gap.", "The remaining notes are on the crystal's structure and ground state.", "The magnetic order is undecided, since the lowest states are too close to rank with confidence.", "The ground state's bands, in r²SCAN, touch or overlap only slightly, and that functional can close a real gap."]}, "run_times": {"this_property": ["HSE06 single point with band energies, 3 runs (8 atoms, 96 k-points, spin-polarised): from 3.2 min to 5.6 min (both of those: bands at 2 k-points) on 16 vCPUs, summing to 13 min.", "PBEsol+U single point, with its SCF unconverged (8 atoms, 16 k-points, spin-polarised): 33 s on 4 vCPUs (Intel Xeon).", "PBEsol+U single point, 2 runs (8 atoms, 16 k-points, spin-polarised): 4 to 28 s each on 4 vCPUs.", "PBEsol+U search for the lowest filling of the orbitals (8 atoms, 16 k-points, spin-polarised, light settings): 54 s on 4 vCPUs (Intel Xeon).", "Together these used 3.6 vCPU-hours."]}}